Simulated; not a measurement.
{"formula": "SnTe", "space_group": "Fm-3m", "property": "the optical frequencies, with the atoms that move in each", "method": {"name": "lattice dynamics at Γ, starting from the crystal as relaxed in rVV10", "program": "VASP 6.6.1", "run_in": "rVV10", "as_run": ["VASP calculated the vibrations at Γ from displacements in rVV10, for the relaxed crystal."], "by_quantity": ["highest phonon at Γ without LO–TO splitting: rVV10; negative for an imaginary frequency, so the structure is unstable in this method"], "in_general": "The harmonic frequencies at the zone centre of the primitive cell are calculated in the ground state's own method and magnetic order, for a metal or an insulator. They leave out the longitudinal shift, anharmonicity and the rest of the zone, so they can't show that a crystal is stable. Against 15 or more crystals' measurements, r²SCAN's and HSE06's highest frequency was typically 2 or 3% off, more if soft. Our DFT code gives the force constants, or VASP the forces on displaced atoms, from which our own scripts take them. The scripts impose the crystal's symmetry and the acoustic sum rule, and find the modes."}, "notes": ["VASP calculated the vibrations at Γ from displacements in rVV10, for the relaxed crystal."], "caution": "Some of these results are doubtful; see the notes after them.", "values": {"lowest_optical_vibration_at_Γ_in_cm⁻¹": -53, "highest_vibration_at_Γ_without_the_longitudinal_shift_in_cm⁻¹": -53}, "structure": {"cell": {"a": 6.472}, "sites": [["Sn", "4a", 0, 0, 0], ["Te", "4b", 0.5, 0.5, 0.5]], "relaxed_in": "rVV10", "starting_structure": "a measured one from the Crystallography Open Database"}, "notes_on_the_results": {"notes": ["Optical vibrations at Γ in cm⁻¹: 53i (×3). Its kinetic energy is 52% Sn and 48% Te. In a polar crystal these are the transverse frequencies.", "An imaginary frequency means that in rVV10 the crystal would distort along that vibration. Moving the atoms along the vibration at 53i cm⁻¹ would lower the space group to I4mm, R3m or Imm2, or further, depending on how its components are combined.", "With an imaginary vibration, no element's frequency in step with its copies is given, nor the root mean square of all."], "on_the_method": {"caveats": ["An imaginary frequency means that in rVV10 the crystal would distort along that vibration."]}}, "run_times": {"this_calculation": ["VASP, rVV10 forces in one displaced cell for Γ phonons, 2 runs (2 atoms, 8×8×8 k-mesh): 35 to 44 s each on 16 vCPUs (AMD EPYC)."]}}